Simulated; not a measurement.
{"material": "amorphous Hf₀.₆Si₀.₄O₂ on InP", "family": "amorphous insulators on silicon, germanium and other cubic channels", "design": {"channel": "InP", "host": "Hf", "guest": "Si", "share": 0.4, "nitrogen": 0}, "what": "one periodic stack of amorphous Hf₀.₆Si₀.₄O₂ and InP(001), with two interfaces", "formula": "Hf30In48O112P40Si20", "method": "A stack is periodic, with two abrupt interfaces on InP(001), and has no native oxide, interlayer, hydrogen or fixed charge. Both of the channel's faces end in In. The insulator has just enough extra anions to take the electrons of the faces' cut bonds. The insulator was melted and quenched between the faces by the learned potential PET-MAD, with every mass set to 25 u, under restraints that keep the channel whole, its back bonds free of anions, the anions apart and the film unpolarised. Then r²SCAN relaxed it for up to about eight steps at one k-point, with the channel's inner planes held, and lined up the two sides by the potentials at their atoms. The insulator's edges are medians over 6 cells of the glass alone, which PET-MAD quenched and r²SCAN relaxed. They are from PBE0 with 1/ε∞ of exact exchange, in one snapshot of PET-MAD's zero-point and 300 K vibrations. The channel's edges are HSE06's at r²SCAN's lattice, with the valence edge raised as spin–orbit coupling raises r²SCAN's. The code is our DFT code, but for the channel's lattice and spin–orbit shift and the glass's ε∞, which are VASP's.", "check_against_measurements": {"summary": "This method failed its check, against internal photoemission from one group on 12 channels and photoemission from seven groups on silicon. Between channels, a change in the insulator's conduction edge over the channel's valence edge was 0.68 eV off (root mean square), where 0.5 was allowed and predicting no change gives 0.70. A change of insulator was 0.69 eV off for electrons, against 0.64, and 0.87 for holes, against 0.92. Without silica, both were about twice as far off as predicting no change. Against internal photoemission, the conduction edges of insulators other than silica lay 0.5 eV too low on silicon, on average, and 0.5 eV too high on germanium. Barriers for holes were 0.7 eV too high on average, and Al₂O₃'s and HfO₂'s on silicon 0.9 to 2.3 eV too high. Nine of the alloy channels weren't compared, SiGe among them. The channel's gap, which the barrier for electrons subtracts, is unchecked, as are the density, the permittivity and the bonds.", "properties": {}}, "caveats": ["The potential feels no long-range field, and it sets where the ions near the interface end up, and so the interface's dipole. Melting eight pairs again in r²SCAN moved their mean barriers by up to 0.7 eV, and the standard errors leave that out.", "A stack has a gap if r²SCAN gives it over 0.3 eV at its one k-point. The others are averaged in, and the mean is unsound if they are the majority.", "By our own rule, a cell is partly crystallised if its cations' strongest Bragg peak is over half a perfect crystal's. Glassy ones have 0.15 to 0.4 of it, and some lie between.", "The hybrid's gaps of these glasses can miss those of real films by about 2 eV either way. Silica's is 9.9 eV against a measured 8.9 (Afanas'ev and Stesmans, 2000)."], "this_stack": {"electron_barrier_ev": 3.225, "hole_barrier_ev": 2.82, "r2scan_gap_at_one_k_point_ev": 1.618}, "mean_of_all_stacks": {"electron_barrier_ev": 3.292, "hole_barrier_ev": 2.752, "percent_with_a_gap": 100.0}, "partly_crystallised": false, "strongest_bragg_peak_of_the_cations": 0.203, "mean_atom_of_the_channel_faces": {"bonds_to_insulator_anions": 2.25, "bonds_to_insulator_cations": 0.062, "bonds_along_the_face": 0.0, "share_with_under_four_bonds": 0.0}, "largest_force_left_ev_angstrom": 0.105, "quench_ps": 13.8, "structure_from_learned_potential": {"lattice_angstrom": [[11.81, 0.0, 0.0], [0.0, 11.81, 0.0], [0.0, 0.0, 32.877]], "sites_fractional": [["In", 0.9922, 0.0043, 0.4559], ["In", 0.2696, 0.2457, 0.4379], ["In", 0.0067, 0.4767, 0.4508], ["In", 0.2824, 0.7723, 0.4508], ["In", 0.498, 0.0005, 0.4454], ["In", 0.7658, 0.2637, 0.4445], ["In", 0.4658, 0.4799, 0.4524], ["In", 0.7774, 0.7684, 0.4394], ["P", 0.1376, 0.3792, 0.4004], ["P", 0.3839, 0.1153, 0.3955], ["P", 0.1258, 0.8797, 0.411], ["P", 0.3746, 0.6286, 0.4039], ["P", 0.6247, 0.3855, 0.4049], ["P", 0.8807, 0.1232, 0.4035], ["P", 0.6301, 0.8794, 0.4033], ["P", 0.8901, 0.615, 0.4056], ["In", 0.0043, 0.2516, 0.3592], ["In", 0.2431, 0.9936, 0.3585], ["In", 0.0084, 0.7532, 0.3611], ["In", 0.2546, 0.5087, 0.3572], ["In", 0.5101, 0.2566, 0.3586], ["In", 0.7538, 0.006, 0.358], ["In", 0.5014, 0.7495, 0.3593], ["In", 0.751, 0.5023, 0.3595], ["P", 0.125, 0.125, 0.3143], ["P", 0.375, 0.375, 0.3143], ["P", 0.125, 0.625, 0.3143], ["P", 0.375, 0.875, 0.3143], ["P", 0.625, 0.125, 0.3143], ["P", 0.875, 0.375, 0.3143], ["P", 0.625, 0.625, 0.3143], ["P", 0.875, 0.875, 0.3143], ["In", 0.0, 0.0, 0.2694], ["In", 0.25, 0.25, 0.2694], ["In", 0.0, 0.5, 0.2694], ["In", 0.25, 0.75, 0.2694], ["In", 0.5, 0.0, 0.2694], ["In", 0.75, 0.25, 0.2694], ["In", 0.5, 0.5, 0.2694], ["In", 0.75, 0.75, 0.2694], ["P", 0.125, 0.375, 0.2245], ["P", 0.375, 0.125, 0.2245], ["P", 0.125, 0.875, 0.2245], ["P", 0.375, 0.625, 0.2245], ["P", 0.625, 0.375, 0.2245], ["P", 0.875, 0.125, 0.2245], ["P", 0.625, 0.875, 0.2245], ["P", 0.875, 0.625, 0.2245], ["In", 0.0, 0.25, 0.1796], ["In", 0.25, 0.0, 0.1796], ["In", 0.0, 0.75, 0.1796], ["In", 0.25, 0.5, 0.1796], ["In", 0.5, 0.25, 0.1796], ["In", 0.75, 0.0, 0.1796], ["In", 0.5, 0.75, 0.1796], ["In", 0.75, 0.5, 0.1796], ["P", 0.125, 0.125, 0.1347], ["P", 0.375, 0.375, 0.1347], ["P", 0.125, 0.625, 0.1347], ["P", 0.375, 0.875, 0.1347], ["P", 0.625, 0.125, 0.1347], ["P", 0.875, 0.375, 0.1347], ["P", 0.625, 0.625, 0.1347], ["P", 0.875, 0.875, 0.1347], ["In", 0.9993, 0.0005, 0.087], ["In", 0.2541, 0.2498, 0.0879], ["In", 0.0029, 0.5017, 0.0898], ["In", 0.2418, 0.7569, 0.087], ["In", 0.4964, 0.0063, 0.0898], ["In", 0.749, 0.2494, 0.0882], ["In", 0.5073, 0.4911, 0.0889], ["In", 0.7577, 0.7451, 0.0887], ["P", 0.1371, 0.3889, 0.0449], ["P", 0.3794, 0.1279, 0.041], ["P", 0.1204, 0.8805, 0.0341], ["P", 0.373, 0.6184, 0.0471], ["P", 0.6253, 0.3683, 0.0387], ["P", 0.8712, 0.1241, 0.0423], ["P", 0.6372, 0.8884, 0.0506], ["P", 0.8894, 0.6265, 0.0423], ["In", 0.9984, 0.2658, 0.0068], ["In", 0.2337, 0.0315, 0.993], ["In", 0.9949, 0.7511, 0.9859], ["In", 0.2478, 0.5224, 0.9946], ["In", 0.5092, 0.2309, 0.9885], ["In", 0.7406, 0.9941, 0.9929], ["In", 0.5092, 0.7515, 0.0166], ["In", 0.7708, 0.4898, 0.9991], ["Hf", 0.4497, 0.531, 0.8044], ["Hf", 0.3881, 0.3613, 0.7083], ["Si", 0.5209, 0.7214, 0.5767], ["Si", 0.263, 0.8441, 0.6274], ["Hf", 0.6813, 0.1637, 0.9124], ["O", 0.3083, 0.7399, 0.6542], ["O", 0.8231, 0.8206, 0.9767], ["O", 0.7087, 0.5553, 0.6402], ["O", 0.1299, 0.4029, 0.9243], ["Hf", 0.3969, 0.0984, 0.6344], ["O", 0.3698, 0.8203, 0.8056], ["O", 0.4658, 0.9183, 0.8952], ["O", 0.148, 0.2953, 0.6941], ["O", 0.5308, 0.0659, 0.6723], ["Hf", 0.1283, 0.5898, 0.9109], ["O", 0.6432, 0.3218, 0.865], ["O", 0.2268, 0.9547, 0.8648], ["O", 0.5877, 0.6547, 0.6934], ["Hf", 0.4327, 0.0403, 0.7264], ["Hf", 0.9615, 0.3543, 0.9084], ["O", 0.4508, 0.6341, 0.606], ["O", 0.8601, 0.3955, 0.5916], ["Hf", 0.9823, 0.736, 0.7587], ["O", 0.5863, 0.6311, 0.5468], ["O", 0.6381, 0.8299, 0.9372], ["Si", 0.5058, 0.8257, 0.7898], ["O", 0.0951, 0.0102, 0.7712], ["Si", 0.5131, 0.2125, 0.4935], ["O", 0.5041, 0.9002, 0.7475], ["Hf", 0.3703, 0.9582, 0.5387], ["O", 0.0365, 0.3661, 0.7679], ["O", 0.3227, 0.5951, 0.776], ["Hf", 0.0774, 0.8652, 0.88], ["O", 0.7435, 0.5197, 0.7389], ["O", 0.807, 0.4889, 0.837], ["O", 0.4019, 0.2, 0.7491], ["O", 0.2875, 0.959, 0.7442], ["O", 0.9604, 0.0923, 0.5092], ["O", 0.7262, 0.7282, 0.8465], ["O", 0.9469, 0.162, 0.791], ["Si", 0.9807, 0.0283, 0.7981], ["Si", 0.0236, 0.5457, 0.6787], ["Si", 0.8889, 0.3421, 0.6366], ["Hf", 0.8667, 0.6755, 0.8805], ["O", 0.1437, 0.1881, 0.9811], ["O", 0.4763, 0.7013, 0.9139], ["Si", 0.2273, 0.5465, 0.5181], ["O", 0.1594, 0.9062, 0.6478], ["Hf", 0.036, 0.2337, 0.5076], ["O", 0.215, 0.2051, 0.6248], ["O", 0.651, 0.6578, 0.991], ["Si", 0.5068, 0.3088, 0.5791], ["O", 0.1039, 0.5844, 0.6413], ["O", 0.161, 0.2205, 0.8061], ["O", 0.7502, 0.7115, 0.4994], ["Hf", 0.241, 0.9413, 0.8032], ["O", 0.9454, 0.636, 0.7038], ["Si", 0.1668, 0.7848, 0.543], ["O", 0.1221, 0.8103, 0.8081], ["Hf", 0.2669, 0.5963, 0.6249], ["O", 0.9691, 0.528, 0.8858], ["O", 0.133, 0.1719, 0.4657], ["Hf", 0.7574, 0.6539, 0.6966], ["O", 0.6225, 0.4846, 0.8073], ["O", 0.6191, 0.7799, 0.6039], ["O", 0.8063, 0.6705, 0.5777], ["O", 0.3135, 0.2295, 0.8741], ["Hf", 0.2246, 0.667, 0.8177], ["O", 0.4935, 0.4872, 0.8967], ["O", 0.9326, 0.4467, 0.6654], ["O", 0.8381, 0.2422, 0.8971], ["O", 0.3115, 0.0455, 0.6808], ["O", 0.8175, 0.0709, 0.9438], ["O", 0.7976, 0.7313, 0.7517], ["O", 0.8845, 0.8702, 0.4771], ["Si", 0.4983, 0.8292, 0.9295], ["Hf", 0.9312, 0.0813, 0.9], ["O", 0.4328, 0.8479, 0.9718], ["Si", 0.033, 0.2613, 0.8036], ["O", 0.3628, 0.4919, 0.6642], ["O", 0.921, 0.3306, 0.474], ["O", 0.3575, 0.0736, 0.8168], ["Hf", 0.2174, 0.2471, 0.929], ["O", 0.3675, 0.3251, 0.5797], ["Hf", 0.4757, 0.3197, 0.893], ["O", 0.1159, 0.4991, 0.711], ["O", 0.6018, 0.8949, 0.8155], ["O", 0.8769, 0.9402, 0.7891], ["O", 0.1608, 0.2625, 0.5482], ["O", 0.4566, 0.0867, 0.5029], ["O", 0.5211, 0.1456, 0.8851], ["Si", 0.7565, 0.7772, 0.6078], ["O", 0.3317, 0.1148, 0.5694], ["O", 0.4194, 0.2502, 0.6655], ["O", 0.7344, 0.4959, 0.5209], ["O", 0.5923, 0.5961, 0.4656], ["O", 0.3694, 0.6098, 0.8524], ["O", 0.5711, 0.3968, 0.6828], ["O", 0.1505, 0.5307, 0.8461], ["O", 0.6118, 0.0945, 0.9656], ["Hf", 0.6491, 0.3803, 0.7472], ["O", 0.7952, 0.7714, 0.6538], ["O", 0.9079, 0.6534, 0.8143], ["O", 0.4852, 0.4317, 0.7511], ["O", 0.0851, 0.6096, 0.7782], ["Hf", 0.0016, 0.5066, 0.8199], ["O", 0.9996, 0.26, 0.6317], ["O", 0.5988, 0.2989, 0.9382], ["O", 0.7767, 0.6428, 0.9296], ["O", 0.1156, 0.6176, 0.9719], ["O", 0.4185, 0.3701, 0.8278], ["Si", 0.1053, 0.2112, 0.6579], ["O", 0.2994, 0.5637, 0.9294], ["Si", 0.7217, 0.7376, 0.9596], ["O", 0.9908, 0.3399, 0.8408], ["O", 0.9029, 0.8374, 0.8659], ["O", 0.3837, 0.8957, 0.4765], ["Hf", 0.8713, 0.7964, 0.5338], ["O", 0.0512, 0.2059, 0.9059], ["O", 0.2194, 0.7606, 0.5879], ["Hf", 0.7284, 0.6286, 0.7969], ["Hf", 0.7365, 0.5009, 0.5828], ["Hf", 0.3265, 0.2408, 0.8054], ["Hf", 0.3718, 0.0503, 0.8822], ["O", 0.0119, 0.0176, 0.8463], ["Hf", 0.5375, 0.5474, 0.6538], ["Si", 0.2623, 0.2333, 0.5781], ["O", 0.3331, 0.5072, 0.4917], ["O", 0.2411, 0.5416, 0.5668], ["O", 0.4573, 0.8161, 0.55], ["O", 0.2614, 0.3691, 0.753], ["Si", 0.7097, 0.3896, 0.8311], ["O", 0.2194, 0.6937, 0.5085], ["O", 0.6427, 0.2242, 0.7232], ["O", 0.7745, 0.277, 0.6506], ["O", 0.5485, 0.2871, 0.5324], ["O", 0.1082, 0.4944, 0.501], ["O", 0.742, 0.3141, 0.792], ["Si", 0.6625, 0.6046, 0.5066], ["O", 0.0577, 0.8355, 0.7215], ["O", 0.3552, 0.9339, 0.6071], ["O", 0.0327, 0.7721, 0.5409], ["O", 0.2123, 0.9085, 0.5297], ["O", 0.2892, 0.0798, 0.9348], ["O", 0.3729, 0.3077, 0.9469], ["O", 0.5538, 0.6897, 0.7887], ["O", 0.9019, 0.3822, 0.9663], ["O", 0.0366, 0.965, 0.9248], ["O", 0.541, 0.1953, 0.6048], ["Si", 0.1375, 0.3816, 0.7331], ["Hf", 0.6136, 0.2325, 0.6658], ["Si", 0.4086, 0.5912, 0.9003], ["O", 0.4243, 0.2944, 0.4677], ["O", 0.8062, 0.8802, 0.5789], ["Hf", 0.7611, 0.9054, 0.8349], ["O", 0.0706, 0.0977, 0.6804], ["O", 0.0052, 0.7252, 0.9183], ["O", 0.6221, 0.1726, 0.4665], ["Hf", 0.1503, 0.967, 0.7052], ["O", 0.1872, 0.7257, 0.8787], ["O", 0.5782, 0.4186, 0.5953], ["O", 0.7672, 0.0425, 0.868]]}, "structure_after_r2scan": {"lattice_angstrom": [[11.81, 0.0, 0.0], [0.0, 11.81, 0.0], [0.0, 0.0, 32.877]], "sites_fractional": [["In", 0.9813, 0.9996, 0.4592], ["In", 0.2655, 0.2429, 0.4388], ["In", 0.9992, 0.4712, 0.4527], ["In", 0.2716, 0.765, 0.4533], ["In", 0.4897, 0.9947, 0.4481], ["In", 0.7579, 0.2591, 0.4468], ["In", 0.4558, 0.4736, 0.4552], ["In", 0.7704, 0.7644, 0.4433], ["P", 0.1331, 0.3772, 0.4017], ["P", 0.3814, 0.112, 0.3969], ["P", 0.119, 0.8773, 0.4133], ["P", 0.3701, 0.6245, 0.406], ["P", 0.6191, 0.3832, 0.407], ["P", 0.8759, 0.1207, 0.4053], ["P", 0.6254, 0.8763, 0.4056], ["P", 0.885, 0.6138, 0.4081], ["In", 0.0009, 0.2482, 0.3599], ["In", 0.2398, 0.9905, 0.3594], ["In", 0.0045, 0.75, 0.3618], ["In", 0.2514, 0.5058, 0.3577], ["In", 0.5077, 0.2538, 0.3591], ["In", 0.7503, 0.0026, 0.359], ["In", 0.4979, 0.7459, 0.3602], ["In", 0.7472, 0.4991, 0.3605], ["P", 0.125, 0.125, 0.3143], ["P", 0.375, 0.375, 0.3143], ["P", 0.125, 0.625, 0.3143], ["P", 0.375, 0.875, 0.3143], ["P", 0.625, 0.125, 0.3143], ["P", 0.875, 0.375, 0.3143], ["P", 0.625, 0.625, 0.3143], ["P", 0.875, 0.875, 0.3143], ["In", 0.0, 0.0, 0.2694], ["In", 0.25, 0.25, 0.2694], ["In", 0.0, 0.5, 0.2694], ["In", 0.25, 0.75, 0.2694], ["In", 0.5, 0.0, 0.2694], ["In", 0.75, 0.25, 0.2694], ["In", 0.5, 0.5, 0.2694], ["In", 0.75, 0.75, 0.2694], ["P", 0.125, 0.375, 0.2245], ["P", 0.375, 0.125, 0.2245], ["P", 0.125, 0.875, 0.2245], ["P", 0.375, 0.625, 0.2245], ["P", 0.625, 0.375, 0.2245], ["P", 0.875, 0.125, 0.2245], ["P", 0.625, 0.875, 0.2245], ["P", 0.875, 0.625, 0.2245], ["In", 0.0, 0.25, 0.1796], ["In", 0.25, 0.0, 0.1796], ["In", 0.0, 0.75, 0.1796], ["In", 0.25, 0.5, 0.1796], ["In", 0.5, 0.25, 0.1796], ["In", 0.75, 0.0, 0.1796], ["In", 0.5, 0.75, 0.1796], ["In", 0.75, 0.5, 0.1796], ["P", 0.125, 0.125, 0.1347], ["P", 0.375, 0.375, 0.1347], ["P", 0.125, 0.625, 0.1347], ["P", 0.375, 0.875, 0.1347], ["P", 0.625, 0.125, 0.1347], ["P", 0.875, 0.375, 0.1347], ["P", 0.625, 0.625, 0.1347], ["P", 0.875, 0.875, 0.1347], ["In", 0.9982, 0.0006, 0.0871], ["In", 0.2513, 0.2504, 0.0883], ["In", 0.0018, 0.5023, 0.0897], ["In", 0.2399, 0.7562, 0.0871], ["In", 0.4928, 0.0088, 0.0906], ["In", 0.747, 0.2506, 0.0882], ["In", 0.5058, 0.492, 0.089], ["In", 0.7564, 0.7443, 0.0891], ["P", 0.1321, 0.3856, 0.0454], ["P", 0.3719, 0.1252, 0.0423], ["P", 0.1146, 0.8757, 0.0354], ["P", 0.3643, 0.6125, 0.0479], ["P", 0.6201, 0.3673, 0.0395], ["P", 0.8651, 0.1203, 0.0433], ["P", 0.6302, 0.8857, 0.0531], ["P", 0.8819, 0.6221, 0.0431], ["In", 0.9902, 0.2636, 0.0082], ["In", 0.2261, 0.0267, 0.9955], ["In", 0.9848, 0.7462, 0.9879], ["In", 0.2408, 0.5146, 0.9946], ["In", 0.4985, 0.2307, 0.9909], ["In", 0.7307, 0.9903, 0.996], ["In", 0.4989, 0.7502, 0.0199], ["In", 0.7609, 0.4896, 0.9989], ["Hf", 0.4302, 0.5249, 0.8047], ["Hf", 0.3657, 0.3477, 0.7105], ["Si", 0.5066, 0.715, 0.5801], ["Si", 0.2455, 0.8349, 0.63], ["Hf", 0.6664, 0.1563, 0.9149], ["O", 0.2883, 0.7312, 0.6578], ["O", 0.8101, 0.8151, 0.9801], ["O", 0.6913, 0.5498, 0.6444], ["O", 0.1135, 0.397, 0.9277], ["Hf", 0.3855, 0.0849, 0.6364], ["O", 0.3562, 0.8159, 0.8097], ["O", 0.4517, 0.9137, 0.8988], ["O", 0.154, 0.2963, 0.6963], ["O", 0.518, 0.0537, 0.6746], ["Hf", 0.1114, 0.581, 0.9136], ["O", 0.6271, 0.314, 0.8669], ["O", 0.2137, 0.9468, 0.8685], ["O", 0.5665, 0.6416, 0.6979], ["Hf", 0.4195, 0.0342, 0.7288], ["Hf", 0.9459, 0.3462, 0.9099], ["O", 0.4359, 0.6292, 0.6098], ["O", 0.8423, 0.3887, 0.5984], ["Hf", 0.9592, 0.7355, 0.762], ["O", 0.5762, 0.6243, 0.5517], ["O", 0.6228, 0.8206, 0.9405], ["Si", 0.4903, 0.8191, 0.793], ["O", 0.085, 0.0066, 0.7743], ["Si", 0.5065, 0.2056, 0.4965], ["O", 0.4906, 0.895, 0.7513], ["Hf", 0.3567, 0.9499, 0.5398], ["O", 0.0186, 0.3528, 0.7689], ["O", 0.3028, 0.5926, 0.778], ["Hf", 0.0644, 0.8565, 0.8819], ["O", 0.725, 0.5132, 0.7425], ["O", 0.7877, 0.4815, 0.839], ["O", 0.3769, 0.1918, 0.752], ["O", 0.2755, 0.9502, 0.7472], ["O", 0.9559, 0.0909, 0.5122], ["O", 0.7079, 0.7198, 0.8507], ["O", 0.9288, 0.1507, 0.7941], ["Si", 0.9689, 0.0183, 0.8002], ["Si", 0.0052, 0.5414, 0.6833], ["Si", 0.8738, 0.3362, 0.6429], ["Hf", 0.8487, 0.6681, 0.8836], ["O", 0.1352, 0.1824, 0.9844], ["O", 0.4552, 0.6966, 0.9174], ["Si", 0.2156, 0.536, 0.5212], ["O", 0.1431, 0.8988, 0.6509], ["Hf", 0.0308, 0.2325, 0.5089], ["O", 0.203, 0.1958, 0.6279], ["O", 0.6402, 0.6549, 0.9962], ["Si", 0.4951, 0.3005, 0.5824], ["O", 0.0872, 0.5755, 0.6459], ["O", 0.1412, 0.2144, 0.812], ["O", 0.7391, 0.7058, 0.5034], ["Hf", 0.2286, 0.9362, 0.8063], ["O", 0.9268, 0.6333, 0.7078], ["Si", 0.1525, 0.7739, 0.5453], ["O", 0.1067, 0.8077, 0.8136], ["Hf", 0.2493, 0.5879, 0.628], ["O", 0.9509, 0.5205, 0.888], ["O", 0.1337, 0.1712, 0.4695], ["Hf", 0.7358, 0.6473, 0.6995], ["O", 0.6027, 0.4763, 0.8095], ["O", 0.6031, 0.7774, 0.6071], ["O", 0.7919, 0.6662, 0.583], ["O", 0.2986, 0.225, 0.8774], ["Hf", 0.2056, 0.6604, 0.8203], ["O", 0.4808, 0.4821, 0.9008], ["O", 0.9127, 0.4423, 0.672], ["O", 0.8223, 0.2345, 0.9005], ["O", 0.2996, 0.0351, 0.6833], ["O", 0.8037, 0.0613, 0.9457], ["O", 0.7744, 0.7258, 0.7554], ["O", 0.8725, 0.8685, 0.4822], ["Si", 0.4832, 0.8233, 0.9326], ["Hf", 0.9176, 0.0724, 0.9022], ["O", 0.4205, 0.8454, 0.9755], ["Si", 0.0134, 0.2527, 0.8056], ["O", 0.3446, 0.4823, 0.6671], ["O", 0.9119, 0.3268, 0.4763], ["O", 0.3401, 0.0696, 0.8202], ["Hf", 0.2042, 0.2427, 0.9315], ["O", 0.3559, 0.3153, 0.584], ["Hf", 0.4608, 0.3151, 0.8949], ["O", 0.0957, 0.4944, 0.7164], ["O", 0.5871, 0.8859, 0.8192], ["O", 0.8713, 0.9225, 0.7911], ["O", 0.1468, 0.2585, 0.5529], ["O", 0.4496, 0.0795, 0.5061], ["O", 0.5053, 0.14, 0.889], ["Si", 0.7407, 0.7742, 0.6116], ["O", 0.3175, 0.1056, 0.5719], ["O", 0.4058, 0.2354, 0.6698], ["O", 0.7233, 0.4904, 0.5254], ["O", 0.5784, 0.5907, 0.4706], ["O", 0.3531, 0.6003, 0.8545], ["O", 0.5544, 0.3861, 0.6856], ["O", 0.1316, 0.5225, 0.8483], ["O", 0.602, 0.0928, 0.9698], ["Hf", 0.6287, 0.3731, 0.7489], ["O", 0.7736, 0.7687, 0.6584], ["O", 0.888, 0.6479, 0.818], ["O", 0.4637, 0.4221, 0.7531], ["O", 0.0638, 0.6087, 0.7818], ["Hf", 0.9822, 0.5013, 0.822], ["O", 0.9889, 0.2595, 0.6392], ["O", 0.5857, 0.2941, 0.9402], ["O", 0.7644, 0.6328, 0.935], ["O", 0.1051, 0.6113, 0.9748], ["O", 0.4015, 0.3649, 0.8309], ["Si", 0.0988, 0.2087, 0.6619], ["O", 0.2842, 0.555, 0.931], ["Si", 0.7088, 0.7324, 0.9634], ["O", 0.9692, 0.3331, 0.8423], ["O", 0.8856, 0.8298, 0.8697], ["O", 0.3721, 0.8901, 0.4792], ["Hf", 0.8579, 0.7919, 0.5379], ["O", 0.0357, 0.1989, 0.9098], ["O", 0.202, 0.7508, 0.591], ["Hf", 0.7089, 0.621, 0.8], ["Hf", 0.7223, 0.4959, 0.5869], ["Hf", 0.3066, 0.2371, 0.8084], ["Hf", 0.3577, 0.0444, 0.8848], ["O", 0.9973, 0.0085, 0.8487], ["Hf", 0.519, 0.5366, 0.6568], ["Si", 0.2499, 0.2248, 0.581], ["O", 0.3236, 0.4985, 0.4957], ["O", 0.2262, 0.5317, 0.5702], ["O", 0.4412, 0.8075, 0.553], ["O", 0.2435, 0.3651, 0.7594], ["Si", 0.6912, 0.382, 0.8325], ["O", 0.2056, 0.6827, 0.5115], ["O", 0.6134, 0.2127, 0.7279], ["O", 0.7626, 0.2687, 0.6586], ["O", 0.5384, 0.2788, 0.5363], ["O", 0.0977, 0.4799, 0.5046], ["O", 0.7233, 0.3071, 0.7935], ["Si", 0.6512, 0.5988, 0.5107], ["O", 0.0436, 0.8318, 0.7267], ["O", 0.3389, 0.9234, 0.61], ["O", 0.0181, 0.7606, 0.5447], ["O", 0.1985, 0.8975, 0.5323], ["O", 0.2784, 0.0763, 0.9377], ["O", 0.3574, 0.3073, 0.9502], ["O", 0.5351, 0.6822, 0.7921], ["O", 0.8904, 0.3775, 0.9683], ["O", 0.0226, 0.9564, 0.9272], ["O", 0.5281, 0.1879, 0.6088], ["Si", 0.1237, 0.3766, 0.7366], ["Hf", 0.5987, 0.22, 0.6697], ["Si", 0.3936, 0.5845, 0.9021], ["O", 0.4187, 0.2882, 0.471], ["O", 0.7943, 0.8763, 0.5834], ["Hf", 0.7478, 0.8961, 0.8368], ["O", 0.0658, 0.0995, 0.6874], ["O", 0.9895, 0.7163, 0.9215], ["O", 0.6184, 0.1676, 0.4713], ["Hf", 0.1394, 0.9599, 0.7082], ["O", 0.1719, 0.7161, 0.882], ["O", 0.5644, 0.4113, 0.5994], ["O", 0.7531, 0.0322, 0.8698]]}, "definitions": "The barrier for holes is the channel's valence edge less the insulator's, and that for electrons is the insulator's conduction edge less the channel's. By our own rule, the glass's valence edge passes over one filled level for every 20 anions, which in oxides usually puts it 0.2 to 0.7 eV under the highest, and with nitrogen can put it further. Its conduction edge passes over up to as many empty levels that are spread over fewer than ten atoms.", "run_times": ["r²SCAN and HSE06 on the channel's crystal in our DFT code (8 atoms): 28 s on 16 vCPUs (AMD EPYC).", "melt, quench and vibrations of the glass with PET-MAD, 6 runs (105 atoms): 1,187 to 1,259 s each on 4 vCPUs (Intel Xeon).", "r²SCAN relaxation of the glass in our DFT code, 6 runs (105 atoms): 178 to 429 s each on 16 vCPUs (AMD EPYC, Intel Xeon).", "levels of the glass in our DFT code, once with HSE06 and twice with dielectric-dependent PBE0, 6 runs (105 atoms): 356 to 573 s each on 16 vCPUs (AMD EPYC, Intel Xeon).", "melt and quench of the insulator on the channel with PET-MAD, 10 runs (250 atoms): 572 to 1,605 s each on 16 vCPUs (AMD EPYC, Intel Xeon).", "r²SCAN relaxation of the stack in our DFT code, 10 runs (250 atoms): 247 to 760 s each on 16 vCPUs (AMD EPYC, Intel Xeon)."]}